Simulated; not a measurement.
{"formula": "Ti5NbGa4", "space_group": "P4/mmm", "property": "electric field gradients and quadrupole couplings", "method": {"name": "r²SCAN", "program": "dft", "known_error": "In our tests on 74 crystals, none a known magnet or with a U, 83 quadrupole couplings lay typically 10% from the measured ones, but small ones can be far off, and in four salts with nearly degenerate d orbitals Fe's Mössbauer splittings were mostly 1.6 to 3 times too large."}, "notes": ["The gradients are for atoms at rest. Vzz is the tensor's principal value of largest size. A coupling is the size of eQVzz/h, for the isotope's tabulated quadrupole moment Q (Stone, IAEA, INDC(NDS)-0833, 2021). A site's number counts its element's sites in the structure's order.", "The gradients are those of the magnetic state, whose order, uneven filling of the orbitals or slight distortion can give a site a gradient or an asymmetry that the structure's symmetry forbids. Where it makes a site's atoms differ, the largest is given. An NQR line leaves out the hyperfine field of that order, which would split it.", "The remaining notes are on the crystal's structure and ground state.", "r²SCAN can give a metal moments that are too large, or that the real one lacks, and can choose the wrong order."], "caution": "Some of these results are doubtful; see the notes after them.", "values": {"sites": {"Ti1": {"Vzz_1e21_V_per_m2": -2.6, "asymmetry": 0.0, "isotope": "49Ti", "quadrupole_coupling_size_MHz": 15.5, "highest_NQR_line_MHz": 3.33}, "Ti2": {"Vzz_1e21_V_per_m2": -2.48, "asymmetry": 0.0, "isotope": "49Ti", "quadrupole_coupling_size_MHz": 14.8, "highest_NQR_line_MHz": 3.18}, "Ti3": {"Vzz_1e21_V_per_m2": -0.55, "asymmetry": 0.0, "isotope": "49Ti", "quadrupole_coupling_size_MHz": 3.26, "highest_NQR_line_MHz": 0.698}, "Nb": {"Vzz_1e21_V_per_m2": 4.92, "asymmetry": 0.0, "isotope": "93Nb", "quadrupole_coupling_size_MHz": 38.1, "highest_NQR_line_MHz": 6.34}, "Ga1": {"Vzz_1e21_V_per_m2": 2.4, "asymmetry": 0.0, "Vzz_axis": "along c (towards a neighbouring Ga)", "isotope": "69Ga", "quadrupole_coupling_size_MHz": 9.93, "highest_NQR_line_MHz": 4.97}, "Ga2": {"Vzz_1e21_V_per_m2": -1.34, "asymmetry": 0.0, "Vzz_axis": "along c (along its bonds to Ga and Nb)", "isotope": "69Ga", "quadrupole_coupling_size_MHz": 5.55, "highest_NQR_line_MHz": 2.77}}}, "structure": {"cell": {"a": 3.334, "c": 14.456}, "sites": [["Ti", "1a", 0, 0, 0], ["Ti", "2g", 0, 0, 0.193], ["Ti", "2g", 0, 0, 0.3935], ["Nb", "1d", 0.5, 0.5, 0.5], ["Ga", "2h", 0.5, 0.5, 0.0964], ["Ga", "2h", 0.5, 0.5, 0.2963]], "relaxed_in": "r²SCAN", "starting_structure": "a calculated one from the Alexandria database"}, "ground_state": {"method": "r²SCAN", "program": "dft", "energy_above_hull_meV_per_atom": 117, "magnetic_order": "ferrimagnetic"}, "notes_on_the_results": {"notes": ["By Löwdin's projections, Ga1's p orbital along the axis of Vzz holds 0.78 electrons, and the two across it 0.86 each on average; Ga2's p orbital along the axis of Vzz holds 0.87 electrons, and the two across it 0.85 each on average. These counts move charge from anions to cations, so they compare only between sites with like neighbours, and to about 0.03 electron. In our tests an imbalance of under 0.2 electron followed the gradient poorly.", "At Ti1, Ti2, Ti3 and Nb, a coarser mesh of k-points may change the gradient by up to a quarter, or by 0.04 × 10²¹ V/m² where it is small."]}, "run_times": {"this_property": ["r²SCAN single point with electric field gradients, 2 runs (10 atoms, spin-polarised): 28 s (1,176 k-points) and 99 s (2,312 k-points) on 16 vCPUs.", "r²SCAN single point (10 atoms, 576 k-points, spin-polarised): 32 s on 16 vCPUs (Intel Xeon).", "Together these used 42 vCPU-minutes."]}}